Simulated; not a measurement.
{"formula": "Ag2CO3", "space_group": "P31c", "property": "effective masses", "method": {"name": "r²SCAN without spin–orbit coupling or phonons, as the bare bands' conductivity masses, averaged over each edge's carriers at 300 K", "program": "The DFT code and BoltzTraP2 26.3.1"}, "notes": ["A carrier's mass is the harmonic mean over directions.", "The distance to the next band is the least at one k-point, among the states within 0.1 eV of the edge.", "The remaining notes are on the crystal's structure and ground state.", "A real form can lie above another if it is made at high pressure or temperature. DFT can also misrank two forms, as r²SCAN puts rutile above anatase, and hcp Co above bcc.", "r²SCAN puts Cu's and Ag's filled d levels too high, so such a compound's gap is typically 0.8 to 1.5 eV too narrow, and can close."], "caution": "Some of these results are doubtful; see the notes after them.", "values": {"electron_mass_mₑ": 0.79, "electron_masses_by_direction_mₑ": {"in the ab plane": 0.63, "along c": 1.6}, "electron_density_of_states_mass_mₑ": 0.85, "effective_density_of_conduction_states_at_300_K_per_cm3": 2e+19, "conduction_bottom_at": "Γ", "distance_to_the_next_conduction_band_eV": 0.95, "hole_mass_mₑ": 1.5, "hole_masses_by_direction_mₑ": {"in the ab plane": 1.2, "along c": 3.1}, "hole_density_of_states_mass_mₑ": 1.6, "effective_density_of_valence_states_at_300_K_per_cm3": 5e+19, "valence_top_at": "Γ", "distance_to_the_next_valence_band_eV": 0.31}, "structure": {"cell": {"a": 9.307, "c": 6.143}, "sites": [["Ag", "6c", 0.0184, 0.3496, 0], ["Ag", "6c", 0.0303, 0.6963, 0.2159], ["C", "2a", 0, 0, 0.1226], ["C", "2b", "1/3", "2/3", 0.2789], ["C", "2b", "1/3", "2/3", 0.767], ["O", "6c", 0.0765, 0.1593, 0.6232], ["O", "6c", 0.1741, 0.5797, 0.2785], ["O", "6c", 0.2376, 0.5076, 0.7654]], "relaxed_in": "r²SCAN", "starting_structure": "a calculated one from the Materials Project"}, "ground_state": {"method": "r²SCAN", "program": "dft", "energy_above_hull_meV_per_atom": 28, "magnetic_order": "none"}, "notes_on_the_results": {"notes": ["The gap of these bands, 1.16 eV, is well under HSE06's with spin–orbit coupling, 2.24, so their edges may be other states than the real ones, or have other shapes.", "The remaining notes are on the crystal's structure and ground state.", "The crystal lies 28 meV per atom above another structure of this formula, a measured one (COD 1007035) in space group P2_1/m."], "on_the_method": {"known_error": "These bands' gap is far from HSE06's, which our tests don't cover, and a light band's mass can then be off by a factor of two or more."}}, "run_times": {"this_property": ["r²SCAN single point with band energies, 5 runs (36 atoms, 24 k-points): from 24 s (bands at 26 k-points) to 2.1 min (bands at 320 k-points) on 16 vCPUs, summing to 5.7 min.", "BoltzTraP2, band interpolation and Boltzmann transport (36 atoms, 5 bands, 197 irreducible k-points): 3 s on 4 vCPUs (Intel Xeon).", "Together these used 91 vCPU-minutes."]}}